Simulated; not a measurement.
{"formula": "Li2AlH5", "space_group": "Cmcm", "property": "electric field gradients and quadrupole couplings", "method": {"name": "r²SCAN", "program": "dft", "known_error": "In our tests on 74 crystals, 83 quadrupole couplings of various elements lay typically 10% from the measured ones, and within 25% four times in five, though small ones can be far off."}, "notes": ["The gradients are for atoms at rest. Vzz is the tensor's principal value of largest size. A coupling is the size of eQVzz/h, for the isotope's tabulated quadrupole moment Q (Stone, IAEA, INDC(NDS)-0833, 2021). A site's number counts its element's sites in the structure's order.", "Our tests had no ²H.", "The remaining notes are on the crystal's structure and ground state.", "The gap in r²SCAN is typically 20 to 30% too narrow, by our tests."], "caution": "Some of these results are doubtful; see the notes after them.", "structure": {"cell": {"a": 3.479, "b": 9.494, "c": 9.107}, "sites": [["Li", "8f", 0, 0.1362, 0.0622], ["Al", "4c", 0, 0.8271, 0.25], ["H", "4c", 0, 0.3048, 0.25], ["H", "8f", 0, 0.0503, 0.6181], ["H", "8f", 0, 0.2993, 0.6086]], "relaxed_in": "r²SCAN", "starting_structure": "a calculated one, made by putting other elements into a structure from the Materials Project or the Crystallography Open Database and relaxing it with the learned potential PET-OMat"}, "values": {"sites": {"Li": {"Vzz_1e21_V_per_m2": 0.054, "asymmetry": 0.05, "isotope": "7Li", "quadrupole_coupling_size_MHz": 0.052, "highest_NQR_line_MHz": 0.026}, "Al": {"Vzz_1e21_V_per_m2": 2.34, "asymmetry": 0.34, "Vzz_axis": "along a (towards a neighbouring H)", "isotope": "27Al", "quadrupole_coupling_size_MHz": 8.29, "highest_NQR_line_MHz": 2.43}, "H1": {"Vzz_1e21_V_per_m2": 1.27, "asymmetry": 0.01, "isotope": "2H", "quadrupole_coupling_size_MHz": 0.087, "highest_NQR_line_MHz": 0.066}, "H2": {"Vzz_1e21_V_per_m2": 0.88, "asymmetry": 0.45, "isotope": "2H", "quadrupole_coupling_size_MHz": 0.061, "highest_NQR_line_MHz": 0.052}, "H3": {"Vzz_1e21_V_per_m2": 0.46, "asymmetry": 0.88, "isotope": "2H", "quadrupole_coupling_size_MHz": 0.032, "highest_NQR_line_MHz": 0.031}}}, "ground_state": {"method": "r²SCAN", "program": "dft", "energy_above_hull_meV_per_atom": 20, "magnetic_order": "none"}, "notes_on_the_results": {"notes": ["By Löwdin's projections, Al's p orbital along the axis of Vzz holds 0.53 electrons, and the two across it 0.72 each on average. These counts move charge from anions to cations, so they compare only between sites with like neighbours, and to about 0.03 electron. In our tests an imbalance of under 0.2 electron followed the gradient poorly.", "Where the asymmetry is near 1, Vzz's sign and axis say little."]}, "run_times": {"this_property": ["r²SCAN single point with electric field gradients (16 atoms, 288 k-points): 13 s on 4 vCPUs (Intel Xeon).", "r²SCAN single point (16 atoms, 288 k-points): 6 s on 4 vCPUs (AMD EPYC).", "Together these used 76 vCPU-seconds."]}}